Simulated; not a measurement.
{"formula": "Ru4RhPt", "space_group": "C2/m", "property": "electric field gradients and quadrupole couplings", "method": {"name": "r²SCAN", "program": "dft", "known_error": "These runs use's own PAW data, which differ from the ground state's."}, "notes": ["The gradients are for atoms at rest. Vzz is the tensor's principal value of largest size. A coupling is the size of eQVzz/h, for the isotope's tabulated quadrupole moment Q (Stone, IAEA, INDC(NDS)-0833, 2021). A site's number counts its element's sites in the structure's order.", "Spin–orbit coupling is left out, which can move the gradients at and beside Pt. In our tests it moved some heavy elements' by next to nothing, and Bi's in Bi₂Se₃ by over half.", "We haven't compared a gradient at Pt with measurement, so the known error doesn't cover it."], "caution": "Some of these results are doubtful; see the notes after them.", "structure": {"cell": {"a": 4.647, "b": 8.147, "c": 4.647, "beta": 109.15}, "sites": [["Ru", "4g", 0, 0.3246, 0], ["Ru", "4h", 0, 0.1724, 0.5], ["Rh", "2a", 0, 0, 0], ["Pt", "2d", 0, 0.5, 0.5]], "relaxed_in": "r²SCAN", "starting_structure": "a calculated one from the Alexandria database"}, "values": {"sites": {"Ru1": {"Vzz_1e21_V_per_m2": 0.28, "asymmetry": 0.54, "isotope": "101Ru", "quadrupole_coupling_size_MHz": 3.07, "highest_NQR_line_MHz": 0.875}, "Ru2": {"Vzz_1e21_V_per_m2": -0.35, "asymmetry": 0.83, "isotope": "101Ru", "quadrupole_coupling_size_MHz": 3.9, "highest_NQR_line_MHz": 1.06}, "Rh": {"Vzz_1e21_V_per_m2": -1.05, "asymmetry": 0.85}, "Pt": {"Vzz_1e21_V_per_m2": 1.85, "asymmetry": 0.19, "Vzz_axis": "at 90° to its shortest bond (to Ru)"}}}, "ground_state": {"method": "r²SCAN", "program": "dft", "energy_above_hull_meV_per_atom": 53, "magnetic_order": "none"}, "notes_on_the_results": {"notes": ["At Pt, a coarser mesh of k-points changes the gradient by 8%.", "By Löwdin's projections in the DFT code, Pt's d orbitals hold 8.80 electrons, and dxy + dx²−y² − (dxz + dyz)/2 − dz² is −0.02, with z along the axis of Vzz. These counts move charge from anions to cations, so they compare only between sites with like neighbours, and to about 0.03 electron. A positive imbalance makes Vzz more positive, but uneven p orbitals, which aren't counted, often outweigh it.", "The gradient at Pt is what is left of large parts that cancel.", "At Ru1, Ru2 and Rh, a coarser mesh of k-points may change the gradient by up to a quarter, or by 0.04 × 10²¹ V/m² where it is small.", "Where the asymmetry is near 1, Vzz's sign and axis say little."]}, "run_times": {"this_property": ["r²SCAN single point with electric field gradients (6 atoms, 4,500 k-points): 27 s on 16 vCPUs (Intel Xeon).", "r²SCAN single point with electric field gradients on a coarser k-mesh as a check (6 atoms, 2,304 k-points): 1.9 min on 4 vCPUs (Intel Xeon).", "r²SCAN single point (6 atoms, 972 k-points): 42 s on 4 vCPUs (Intel Xeon).", "Together these used 18 vCPU-minutes."]}}